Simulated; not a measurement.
{"formula": "C2HN3", "space_group": "Cmc2_1", "property": "relaxed structure and formation energy", "method": {"name": "r²SCAN", "program": "dft", "known_error": "On compounds other than oxides and halides in our tests, it missed measured formation enthalpies by 0.06 eV per atom and volumes by 1.6% on average. Its competing phases and elements may have used any of our builds. Put on one zero, their energies agreed within 0.13 meV per atom in nine of ten, but about one magnetic run in fifty ended in another state."}, "notes": ["A learned potential took the relaxation's first steps, and DFT finished it. No distortion of lower symmetry was looked for, except any that an order of spins or orbitals brings, so the crystal may be unstable against one.", "The hull is built from a list of measured and predicted phases of these elements, in the same method. Most of those were relaxed by a learned potential and then loosely by DFT, which in a few left the potential's cell as it was.", "An organic compound can lie far above the hull and still keep, since its bonds change only over high barriers.", "A label such as N1 counts that element's sites, in the structure's order.", "The formation energy is relative to graphite, H₂ molecules and N₂ molecules.", "The relaxed crystal is itself among the listed phases, one from the Materials Project.", "The gap in r²SCAN is typically 20 to 30% too narrow, by our tests."], "values": {"formation_energy_eV_per_atom": 0.247, "energy_above_hull_meV_per_atom": 336, "cohesive_energy_eV_per_atom": 5.07, "band_gap_eV": 4.99, "gap_is_direct": false, "least_direct_gap_eV": 5.37, "density_g_per_cm3": 3.22, "volume_Å3_per_atom": 5.76, "magnetic_order": "none", "dimensions_of_bonding": 3, "is_polar": true, "nearest_neighbours_Å": {"H–N": 1.02, "C–N": 1.45}, "neighbours": {"C": "4 N (1 at 1.45, 2 at 1.46 and 1 at 1.47 Å)", "H": "1 N at 1.02 Å, facing 1 N at 1.86 Å (N–H···N 154°)", "N1": "1 H at 1.02 Å and 2 C at 1.45 Å (C–N–C 129°)", "N2": "3 C (2 at 1.46 and 1 at 1.47 Å)"}, "lowest_mixture_of_other_formulas": [{"formula": "C3H6N6", "space_group": "P2_1/c", "share_of_atoms": 0.417, "formation_energy_eV_per_atom": -0.2}, {"formula": "N2", "space_group": "Pa-3", "share_of_atoms": 0.333, "formation_energy_eV_per_atom": -0.016, "structure_is_from": "the Materials Project"}, {"formula": "C", "share_of_atoms": 0.25}], "energy_above_that_mixture_meV_per_atom": 336}, "structure": {"cell": {"a": 7.628, "b": 4.489, "c": 4.035}, "sites": [["C", "8b", 0.171, 0.1595, 0], ["H", "4a", 0, 0.3872, 0.2992], ["N", "4a", 0, 0.2814, 0.0748], ["N", "8b", 0.1983, 0.1355, 0.6423]], "relaxed_in": "r²SCAN", "before_relaxation": {"source": "a calculated one from the Open Quantum Materials Database", "space_group": "Cmc2_1", "cell": {"a": 7.599, "b": 4.462, "c": 4.023}, "sites": [["C", "8b", 0.1705, 0.1613, 0], ["H", "4a", 0, 0.4006, 0.3004], ["N", "4a", 0, 0.2863, 0.0754], ["N", "8b", 0.1967, 0.1358, 0.641]]}}, "notes_on_the_results": {"notes": ["Through its 4 N, C shares corners with 7 C (C–N–C 116 to 129°).", "Another structure of this formula, one from the Materials Project in space group P-1, whose strongest bonds, judged by their lengths, form chains, lies 261 meV per atom below the crystal. That structure has a formation energy of −0.014 eV per atom and 9.6 Å³ per atom, and is listed with 72 atoms in its primitive cell. On its own mesh of k-points, that structure's gap is 2.9 eV in r²SCAN.", "No moments survive from a start with parallel spins.", "The band gap is indirect, from the zone-boundary point k = (0.5, 0.5, 0) to Γ. The least direct gap lies at Γ. Here k is in the reciprocal axes of the conventional cell."]}, "run_times": {"relaxation_and_ground_state": ["r²SCAN single point, 2 runs (12 atoms): 9 s (120 k-points, spin-polarised) and 10 s (576 k-points) on 4 vCPUs.", "r²SCAN relaxation (12 atoms, 120 k-points, 7 steps): 5 s on 4 vCPUs (Intel Xeon 6975P-C).", "r²SCAN single point with band energies, 2 runs (12 atoms, 120 k-points): 4 s (bands at 17 k-points) and 10 s (bands at 154 k-points) on 4 vCPUs (Intel Xeon).", "Together these used 2.5 vCPU-minutes."]}}